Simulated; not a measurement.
{"formula": "Cs8As2Se", "space_group": "Immm", "property": "band gap", "method": {"name": "HSE06, without phonons or spin–orbit coupling, but for the values that name the coupling", "program": "dft", "known_error": "In our tests on 150 semiconductors to which it gave 1 to 4 eV, HSE06 missed the measured gap by 0.3 eV on average, and was up to about 1 eV too narrow in ionic ones."}, "notes": ["HSE06's band edges were sought on its k-mesh, at points where the ground state's bands lie at or near their edges, and where its own levels pointed to a narrower gap. So a place that symmetry doesn't fix is usually taken from those bands, and is only rough.", "Coordinates of k are in the reciprocal axes of the conventional cell."], "values": {"band_gap_eV": 1.02, "gap_type": "indirect", "valence_top_at": "near k = (0.43, 0, 1)", "conduction_bottom_at": "Γ", "least_direct_gap_eV": 1.32, "least_direct_gap_at": "Γ", "band_gap_with_spin_orbit_eV": 1.02}, "structure": {"cell": {"a": 6.02, "b": 8.684, "c": 18.138}, "sites": [["Cs", "4g", 0, 0.2723, 0], ["Cs", "4i", 0, 0, 0.1795], ["Cs", "8l", 0, 0.2329, 0.3506], ["As", "4j", 0.5, 0, 0.3181], ["Se", "2b", 0, 0.5, 0.5]], "relaxed_in": "r²SCAN+rVV10", "starting_structure": "a calculated one from the Alexandria database"}, "ground_state": {"method": "r²SCAN+rVV10", "program": "dft", "energy_above_hull_meV_per_atom": 3, "band_gap_eV": 0.65, "magnetic_order": "none"}, "notes_on_the_results": {"notes": ["Spin–orbit coupling doesn't change the gap in r²SCAN on this structure, and so is taken not to change HSE06's."]}, "run_times": {"this_property": ["HSE06 single point with band energies (11 atoms, 45 k-points, bands at 7 k-points): 28 s on 32 vCPUs (Intel Xeon).", "r²SCAN single point, 2 runs (11 atoms): 14 s (24 k-points) and 26 s (72 k-points) on 4 vCPUs (Intel Xeon).", "r²SCAN single point with band energies (11 atoms, 48 k-points, bands at 78 k-points): 15 s on 16 vCPUs (Intel Xeon).", "r²SCAN single point with band energies, 2 runs (11 atoms, 48 k-points): 26 s (bands at 10 k-points) and 31 s (bands at 14 k-points) on 4 vCPUs (Intel Xeon).", "r²SCAN+SOC single point with band energies (11 atoms, 45 k-points, with a search for the band edges over many further k-points): 9 s on 16 vCPUs (AMD EPYC).", "Together these used 28 vCPU-minutes.", "Of these, the runs added for a study of the band edges with spin–orbit coupling (methods run: r²SCAN, r²SCAN+SOC) used 13 vCPU-minutes.", "A calculation may also rest on runs that weren't added for it."]}}